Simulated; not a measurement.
{"formula": "Gd5Sn3", "space_group": "P6_3/mcm", "property": "orbital make-up of the electronic states", "method": {"name": "r²SCAN, with Löwdin's projections of the states", "program": "our DFT code", "known_error": "In our tests on 61 crystals, our DFT code and VASP agreed within 0.05 eV on a centre and 1 point on a share nine times in ten, but another choice of orbitals often changes a share by 10 to 60% of itself, and typically moves a centre by 0.1 eV, or by 0.3 for an early metal's d and 0.7 for a metal's p."}, "notes": ["Our DFT code projects the states on free atoms' orbitals, made orthogonal by Löwdin's method, and our own script averages over energy, so counts and shares are approximate.", "A shell's centre is the mean energy of the middle 80% of its filled states, over all its element's atoms, and its marks are the means around their 10% and 90% points. Its count includes its share of the bonds, so a formally empty shell has one too.", "r²SCAN puts Gd's filled 4f states about 3 eV too high, and its empty ones too low.", "Energies are from the Fermi level, and states are counted down to −12 eV, or −17 for Gd 5d, Sn 5s and Sn 5p. A shell may have gaps between its marks, so its centre is a mean and needn't be a level. Weight in a distant band can pull a mark far out, and the centre too.", "Densities of states are of both spins, and are converged to about 5%, except beside narrow peaks and in dips. Those at the Fermi level are averaged over about 0.1 eV, so beside a steep edge they take in its tail.", "The rest of the states lies in shells that aren't named, such as most elements' outer s, or in no orbital, as between the atoms. Most metals' empty p shells aren't projected on, so their neighbours' counts and shares take in part of that weight.", "The d shell of Gd is wide enough to take in part of the neighbours' states, so its weight in the filled states and at the Fermi level can be too high.", "These states are calculated without spin–orbit coupling, which would split Gd 4f and Sn 5p.", "The remaining notes are on the crystal's structure and ground state.", "r²SCAN can choose the wrong magnetic order in a metal."], "caution": "The crystal's structure or ground state is in some doubt; see the notes after the results.", "values": {"filled_shells": {"Gd 5d": {"electrons_per_atom": 2.1, "centre_eV": -1.57, "lower_mark_eV": -5.4, "upper_mark_eV": -0.3}, "Gd 4f": {"electrons_per_atom": 7.0, "centre_eV": -5.55, "lower_mark_eV": -5.7, "upper_mark_eV": -5.3}, "Sn 5s": {"electrons_per_atom": 1.3, "centre_eV": -7.15, "lower_mark_eV": -7.8, "upper_mark_eV": -5.5}, "Sn 5p": {"electrons_per_atom": 3.1, "centre_eV": -1.74, "lower_mark_eV": -3.2, "upper_mark_eV": -0.7}}, "states_at_the_fermi_level_per_eV_per_atom": 0.29, "mean_states_per_eV_per_atom_in_ranges_from_the_fermi_level": {"−1.5 to 0 eV": 0.9, "−0.3 to 0 eV": 0.46, "0 to 0.3 eV": 0.28, "0 to 1.5 eV": 1.49}, "shares_at_the_fermi_level_percent": {"Gd 5d": 87, "Sn 5p": 8, "Gd 4f": 1, "the rest": 4}, "states_at_the_fermi_level_per_eV_per_atom_of_its_element": {"Gd 5d": 0.41, "Gd 4f": 0.004, "Sn 5s": 0.002, "Sn 5p": 0.059}}, "structure": {"cell": {"a": 9.147, "c": 6.561}, "sites": [["Gd", "4d", "1/3", "2/3", 0], ["Gd", "6g", 0.2599, 0, 0.25], ["Sn", "6g", 0.616, 0, 0.25]], "relaxed_in": "r²SCAN", "starting_structure": "a calculated one from the Open Quantum Materials Database"}, "ground_state": {"method": "r²SCAN", "program": "our DFT code", "energy_above_hull_meV_per_atom": 20, "magnetic_order": "ferromagnetic"}, "notes_on_the_results": {"notes": ["Within 1.5 eV of the Fermi level the density of states, per eV and atom and averaged over about 0.1 eV, is highest (9.57) at the upper end of that range. Within 1.5 eV of the Fermi level it is lowest (0.28) at +0.05 eV.", "The remaining notes are on the crystal's structure and ground state.", "The crystal lies 20 meV per atom above another structure of this formula, one built by analogy with a form of Ce₅Sn₃, in space group I4/mcm."]}, "run_times": {"this_property": ["Our DFT code, r²SCAN single point with density of states (16 atoms, 150 k-points, 810-point k-mesh for the density of states, spin-polarised): 1.9 min on 16 vCPUs (AMD EPYC)."]}}